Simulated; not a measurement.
{"formula": "GdPS4", "space_group": "I4_1/acd", "property": "relaxed structure and formation energy", "method": {"name": "r²SCAN", "program": "dft", "known_error": "On compounds other than oxides and halides in our tests, it missed measured formation enthalpies by 0.06 eV per atom and volumes by 1.6% on average. Its competing phases and elements may have used any of our builds. Put on one zero, their energies agreed within 0.13 meV per atom in nine of ten, but about one magnetic run in fifty ended in another state."}, "notes": ["A learned potential took the relaxation's first steps, and DFT finished it. No distortion of lower symmetry was looked for, except any that an order of spins or orbitals brings, so the crystal may be unstable against one.", "The hull is built from a list of measured and predicted phases of these elements, in the same method. Most of those were relaxed by a learned potential and then loosely by DFT, which in a few left the potential's cell as it was.", "A label such as Gd1 counts that element's sites, in the structure's order.", "The gap in r²SCAN is typically 20 to 30% too narrow, by our tests.", "r²SCAN can choose the wrong magnetic order, or give one to a crystal that really has none."], "caution": "Some of these results are doubtful; see the notes after them.", "values": {"formation_energy_eV_per_atom": -1.219, "energy_above_hull_meV_per_atom": 0, "cohesive_energy_eV_per_atom": 4.42, "band_gap_eV": 2.48, "gap_is_direct": false, "least_direct_gap_eV": 2.52, "density_g_per_cm3": 3.75, "volume_Å3_per_atom": 23.33, "magnetic_order": "antiferromagnetic", "kind_of_order_is_decided_in_this_method": false, "net_moment_μB_per_formula_unit": 0.0, "dimensions_of_bonding": 3, "is_polar": false, "nearest_neighbours_Å": {"P–S": 2.04, "Gd–S": 2.85}, "neighbours": {"Gd1": "8 S (4 at 2.85 and 4 at 3.02 Å)", "Gd2": "8 S (4 at 2.92 and 4 at 2.93 Å)", "P": "4 S at 2.04 Å", "S1": "1 P at 2.04 Å and 2 Gd at 2.85 and 2.92 Å", "S2": "1 P at 2.04 Å and 2 Gd at 2.93 and 3.02 Å"}, "lowest_mixture_of_other_formulas": [{"formula": "P4S10", "space_group": "P-1", "share_of_atoms": 0.583, "formation_energy_eV_per_atom": -0.221, "structure_is_from": "the Materials Project"}, {"formula": "Gd2S3", "space_group": "Pnma", "share_of_atoms": 0.417, "formation_energy_eV_per_atom": -2.356, "structure_is_from": "the Materials Project"}], "energy_above_that_mixture_meV_per_atom": -108}, "measured": ["Measured at an unlisted temperature: a = 10.709 Å and c = 19.102 Å (LeBret et al., Inorganica Chimica Acta 343, 141, 2003; COD 1534467). The relaxed volume is 2.3% larger. In the measured cell, the relaxed fractional coordinates put every atom within 0.03 Å of its measured place.", "Measured: volume 22.82 Å³/atom (diffraction)."], "structure": {"origin_choice": 2, "cell": {"a": 10.809, "c": 19.174}, "sites": [["Gd", "8a", 0, 0.25, 0.375], ["Gd", "8b", 0, 0.25, 0.125], ["P", "16e", 0.0375, 0, 0.25], ["S", "32g", 0.0664, 0.0035, 0.8385], ["S", "32g", 0.0896, 0.1133, 0.0029]], "relaxed_in": "r²SCAN", "before_relaxation": {"source": "a measured one from the Crystallography Open Database", "space_group": "I4_1/acd", "origin_choice": 2, "cell": {"a": 10.709, "c": 19.102}, "sites": [["Gd", "8a", 0, 0.25, 0.375], ["Gd", "8b", 0, 0.25, 0.125], ["P", "16e", 0.0378, 0, 0.25], ["S", "32g", 0.0683, 0.0035, 0.8382], ["S", "32g", 0.0894, 0.1117, 0.003]]}}, "notes_on_the_results": {"notes": ["Through its 8 S, each Gd shares edges with 2 Gd and 4 P, and corners with 4 Gd. Through its 4 S, P shares edges with 4 Gd.", "The formation energy is relative to ferromagnetic hcp Gd, black P (measured enthalpies usually start from red P or else from white P, which lies higher) and orthorhombic S₈.", "Learned potentials relaxed some other structures of this formula and put them higher, and DFT didn't calculate them, so one may still be lower. The nearest is in space group P2_1/c, and is estimated to lie about 10 meV per atom higher.", "The relaxed crystal is itself among the listed phases, one from the Materials Project, and the Materials Project or the COD lists a sample in its space group.", "The magnetic order is undecided, since the lowest states are too close to rank with confidence.", "The gap depends on the order: in r²SCAN and on the same k-points, another state, with a net moment of 1.8 μB per formula unit, has a gap that is 0.06 eV narrower.", "The band gap is indirect, from the zone-boundary point k = (0, 0, 1) to the zone-boundary point k = (0.5, 0.5, 0). The least direct gap lies at a point near k = (0.2, 0, 1). Here k is in the reciprocal axes of the conventional cell."]}, "run_times": {"relaxation_and_ground_state": ["The learned potential PET-OMat, first guess at the structure, which DFT may not use (48 atoms): 11 s on 4 vCPUs (Intel Xeon).", "r²SCAN single point, 44 runs (spin-polarised): from 14 s (48 atoms, 16 k-points, light settings) to 64 s (96 atoms, 8 k-points, light settings) on 16 vCPUs, summing to 20 min.", "r²SCAN relaxation (48 atoms, 16 k-points, spin-polarised, 5 steps): 31 s on 16 vCPUs (AMD EPYC).", "r²SCAN single point with band energies, 2 runs (48 atoms, 32 k-points, spin-polarised): 98 s (bands at 31 k-points) and 1.9 min (bands at 30 k-points) on 16 vCPUs (AMD EPYC).", "Together these used 6.5 vCPU-hours."]}}